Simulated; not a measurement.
{"formula": "Cs2UBr6Cl", "space_group": "R-3", "property": "refractive index and optical absorption", "method": {"name": "r²SCAN+U by independent particles, moved to HSE06's gap, without excitons, local fields, phonons or spin–orbit coupling", "program": "dft", "known_error": "We have no test on magnets, and in our tests on 54 other crystals with direct gaps over 1.2 eV, it missed the refractive index measured below the gap by 3% on average."}, "notes": ["In a magnet one shift for all transitions is crude, and those within an ion's own shell, which colour many such crystals, are missing. With uranium, spin–orbit coupling could lower the edge by anything from almost nothing to about 1.2 eV, and no value from this spectrum is corrected for that. If p, d or f levels of uranium form a band edge, spin–orbit coupling mixes them, which can brighten a weak or forbidden transition, though not one that parity forbids. r²SCAN+U misplaces the f levels of uranium, so the transitions from or to them are unreliable.", "Spin–orbit coupling, which is left out, splits a partly filled f shell, and may change the gap and this spectrum markedly.", "The onsets share the error of HSE06's gap. We have no test on such magnets, and in our tests on four magnetic dioxides of actinides HSE06 missed the measured gap by 0.3 eV on average.", "Coordinates of k are in the reciprocal axes of the conventional cell.", "The remaining notes are on the crystal's structure and ground state.", "The ground state's moments on uranium are the spins alone, without the orbital moments that spin–orbit coupling brings. The real moments on uranium, and their order, may be quite different, or they may vanish.", "In our tests on UO₂, CeO₂ and CeF₃, the gap in r²SCAN+U was about 1 to 3 eV too narrow (against the measured gaps in Chen and Kaltsoyannis, J. Phys. Chem. C 126, 11426, 2022; Lukens et al., Chemical Science, 2023; and Itoh et al., Journal of Luminescence, 2009).", "r²SCAN+U can choose the wrong magnetic order, or give one to a crystal that really has none."], "caution": "The crystal's structure or ground state is in some doubt; see the notes after the results.", "structure": {"cell": {"a": 9.321, "c": 16.125}, "sites": [["Cs", "6c", 0, 0, 0.2996], ["U", "3a", 0, 0, 0], ["Br", "18f", 0.0329, 0.2524, 0.0962], ["Cl", "3b", 0, 0, 0.5]], "relaxed_in": "r²SCAN+U (U = 1 eV on uranium)", "starting_structure": "a calculated one from the Alexandria database"}, "values": {"refractive_index_at_long_wavelengths": 1.95, "electronic_permittivity": 3.8, "refractive_index_at_589_nm": 1.09, "refractive_index_at_589_nm_by_polarisation": {"across c": 0.91, "along c": 1.37}, "birefringence_at_long_wavelengths": 0.066, "birefringence_at_589_nm": 0.457, "abbe_number": null, "onset_of_direct_absorption_at_1_per_μm_eV": 1.78, "onset_above_band_gap_eV": 0.0, "onset_of_direct_absorption_at_10_per_μm_eV": 1.86, "direct_absorption_at_589_nm_per_μm": 0.07, "efficiency_of_an_ideal_solar_cell_0.5_μm_thick_by_direct_absorption_percent": 23.1}, "ground_state": {"method": "r²SCAN+U", "program": "dft", "energy_above_hull_meV_per_atom": 98, "magnetic_order": "ferromagnetic", "kind_of_order_is_decided_in_this_method": false}, "notes_on_the_results": {"notes": ["Every transition is moved up by 0.87 eV, which makes the least direct gap 1.78 eV, as in HSE06. That is also its band gap.", "The transition across r²SCAN+U's least direct gap, at the zone-boundary point k = (0.5, 0, 0.5), is weak: its Kane energy 2|p|²/m is 0.09 eV, as a mean over polarisations (0.14 across c and 0.00 along c). No transition at that point up to 3.0 eV higher has a mean Kane energy of 1 eV. But absorption is strong just above that gap, so the transition across the least direct gap doesn't describe the edge.", "The polarisations' onsets lie close together: their spread, from where one reaches 1 per μm to where all do, is 0.06 eV.", "Up to 9 eV, the mean ε₂, smoothed by 0.1 eV, has 5 peaks, of which the lowest in energy and the most prominent are 5.2 at 1.9 eV, 1.7 at 3.9 eV, 3.2 at 5.3 eV and 2.9 at 6.9 eV.", "Light of 589 nm lies above the direct gap, so the index there is the real part of a complex one, which we haven't tested and which can change fast with the wavelength. The mean index doesn't rise from 656 nm to 486, where it is 3.44 and 1.76, so it has no Abbe number.", "Sunlight (AM1.5G) offers 20.1 mA/cm² above the band gap of 1.78 eV, of which a film 500 nm thick on a mirror, with no reflection at its front, absorbs 16.9. With only the radiative loss of a perfect absorber with that gap, a film's efficiency would be 23.1%.", "The remaining notes are on the crystal's structure and ground state.", "The magnetic order is undecided, since the lowest states are too close to rank with confidence. The spins lie 7.6 Å or more apart and hardly couple, so they would be paramagnetic at all but the lowest temperatures.", "The gap depends on the order: in r²SCAN+U and on the same k-points, another state, with opposed spins and no net moment, has a gap that is 0.10 eV wider."]}, "run_times": {"this_property": ["HSE06 single point with band energies, 2 runs (10 atoms, 3×3×3 k-mesh, bands at 4 k-points, spin-polarised): 4.4 to 6.0 min each on 16 vCPUs (Intel Xeon).", "PBEsol+U single point, 2 runs (10 atoms, 9 k-points, spin-polarised): 13 to 22 s each on 4 vCPUs (Intel Xeon).", "PBEsol+U search for the lowest filling of the orbitals (10 atoms, 9 k-points, spin-polarised, light settings): 3.5 min on 4 vCPUs (Intel Xeon).", "r²SCAN+U single point with independent-particle optics, 2 runs (10 atoms, 128 k-points, spin-polarised): 44 s (1 k-point for the optics, 31 empty bands) and 7.5 min (80 empty bands, k·p interpolation between the k-points) on 16 vCPUs.", "Together these used 5.2 vCPU-hours."]}}